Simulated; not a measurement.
{"formula": "Ba3SrTi4O12", "space_group": "I4mm", "property": "phonon spectrum", "method": {"name": "harmonic phonons by finite displacements in r²SCAN", "program": "Our DFT code for the forces and phonopy 4.13 for the interpolation, with our own scripts for the force constants and sums", "known_error": "In our tests of r²SCAN, 11 of 136 crystals with a measured structure had an imaginary mode, and in 7 crystals whose lowest mode was at 20i to 73i cm⁻¹, VASP's lay within 9 cm⁻¹ of it."}, "notes": ["The force constants are from frozen waves at 4 distinct wavevectors, on a superlattice that is at least 13 Å across.", "The LO–TO splitting is from Born charges and ε∞ found by perturbation theory in our DFT code with r²SCAN.", "The zone's boundary is listed only where a wave doubles the cell.", "The dispersion's lines are in the reciprocal axes of the conventional cell, and run from Γ up to the wave that doubles the primitive cell. A point with * is interpolated, which is least sure for the lowest branches, and can make a real mode imaginary. At ζ = 0 the longitudinal modes have their shift for that direction.", "A negative frequency is an imaginary one.", "Wavevectors q are in the reciprocal axes of the conventional cell.", "The remaining notes are on the crystal's structure and ground state.", "The gap in r²SCAN is typically 20 to 30% too narrow, by our tests."], "caution": "Some of these results are doubtful; see the notes after them.", "values": {"has_imaginary_modes": true, "most_imaginary_frequency_cm-1": -106, "most_imaginary_at": "Γ", "highest_frequency_cm-1": 790, "optical_frequencies_at_gamma_cm-1": [-106, -106, -34, 53, 94, 106, 106, 106, 107, 109, 109, 113, 113, 164, 169, 170, 170, 170, 210, 241, 241, 248, 272, 272, 274, 292, 296, 300, 300, 326, 332, 340, 340, 346, 357, 357, 367, 367, 377, 389, 415, 452, 453, 453, 457, 469, 475, 479, 484, 484, 497, 545, 559, 559, 742, 768, 768], "frequencies_at_zone_boundary_cm-1": {"q = (0, 0, 1)": [-71, -71, -39, 43, 101, 107, 107, 110, 114, 114, 129, 135, 135, 152, 152, 154, 158, 162, 162, 180, 180, 198, 198, 202, 228, 234, 267, 268, 275, 315, 318, 321, 326, 326, 335, 335, 341, 343, 343, 345, 394, 405, 405, 430, 430, 443, 444, 449, 457, 457, 498, 515, 515, 534, 537, 575, 685, 685, 764, 789], "q = (1/2, 0, 1/2)": [-52, -47, 75, 82, 101, 107, 108, 110, 116, 116, 120, 124, 126, 127, 185, 191, 194, 197, 211, 215, 220, 220, 224, 224, 238, 241, 269, 270, 274, 277, 291, 296, 325, 327, 339, 343, 354, 360, 374, 379, 384, 385, 410, 411, 433, 438, 455, 457, 472, 475, 490, 496, 536, 544, 546, 548, 743, 749, 755, 759], "q = (1/2, 1/2, 0)": [86, 89, 91, 98, 104, 104, 110, 111, 116, 125, 125, 126, 191, 196, 197, 198, 200, 203, 212, 217, 228, 233, 239, 255, 258, 261, 268, 272, 292, 293, 299, 301, 308, 311, 328, 330, 333, 336, 358, 368, 399, 403, 403, 410, 430, 440, 444, 447, 464, 472, 492, 495, 520, 521, 563, 565, 718, 721, 777, 778]}, "dispersion_cm-1": {"(ζ, 0, 0)": {"ζ = 0": [-106, -34, 0, 0, 0, 53, 94, 106, 106, 106, 107, 109, 109, 113, 113, 164, 168, 169, 170, 170, 210, 240, 241, 248, 272, 272, 274, 293, 296, 299, 300, 326, 332, 340, 340, 346, 357, 357, 367, 367, 377, 389, 415, 452, 453, 453, 457, 462, 469, 475, 479, 484, 497, 545, 558, 559, 694, 742, 768, 768], "ζ = 1/2*": [-54, -46, 80, 95, 100, 105, 109, 111, 113, 115, 117, 120, 123, 123, 171, 175, 182, 205, 212, 217, 218, 222, 234, 244, 254, 258, 266, 277, 283, 290, 302, 314, 317, 320, 336, 337, 339, 341, 342, 386, 391, 405, 408, 408, 435, 442, 450, 454, 455, 469, 491, 506, 513, 533, 547, 569, 712, 718, 765, 784], "ζ = 1": [-71, -71, -39, 43, 101, 107, 107, 110, 114, 114, 129, 135, 135, 152, 152, 154, 158, 162, 162, 180, 180, 198, 198, 202, 228, 234, 267, 268, 275, 315, 318, 321, 326, 326, 335, 335, 341, 343, 343, 345, 394, 405, 405, 430, 430, 443, 444, 449, 457, 457, 498, 515, 515, 534, 537, 575, 685, 685, 764, 789]}, "(ζ, ζ, 0)": {"ζ = 0": [-106, -34, 0, 0, 0, 53, 94, 106, 106, 106, 107, 109, 109, 113, 113, 164, 168, 169, 170, 170, 210, 240, 241, 248, 272, 272, 274, 293, 296, 299, 300, 326, 332, 340, 340, 346, 357, 357, 367, 367, 377, 389, 415, 452, 453, 453, 457, 462, 469, 475, 479, 484, 497, 545, 558, 559, 694, 742, 768, 768], "ζ = 1/4*": [53, 63, 93, 97, 100, 106, 106, 107, 109, 112, 116, 118, 125, 151, 164, 171, 177, 184, 189, 190, 219, 230, 233, 233, 251, 259, 267, 274, 292, 304, 305, 316, 318, 332, 336, 336, 345, 349, 381, 384, 390, 410, 416, 420, 430, 436, 455, 457, 461, 475, 480, 494, 503, 538, 561, 563, 702, 735, 772, 773], "ζ = 1/2": [86, 89, 91, 98, 104, 104, 110, 111, 116, 125, 125, 126, 191, 196, 197, 198, 200, 203, 212, 217, 228, 233, 239, 255, 258, 261, 268, 272, 292, 293, 299, 301, 308, 311, 328, 330, 333, 336, 358, 368, 399, 403, 403, 410, 430, 440, 444, 447, 464, 472, 492, 495, 520, 521, 563, 565, 718, 721, 777, 778]}, "(0, 0, ζ)": {"ζ = 0": [-106, -106, -34, 0, 0, 0, 53, 97, 106, 106, 106, 107, 109, 109, 113, 113, 169, 170, 170, 170, 189, 210, 241, 241, 248, 272, 272, 274, 293, 296, 300, 300, 326, 340, 340, 346, 357, 357, 367, 367, 377, 389, 415, 452, 453, 453, 457, 469, 471, 475, 479, 484, 484, 497, 559, 559, 742, 743, 768, 768], "ζ = 1/2*": [-85, -85, -35, 45, 85, 85, 100, 107, 108, 108, 113, 117, 123, 123, 123, 123, 168, 173, 173, 205, 208, 208, 213, 217, 217, 239, 252, 260, 277, 284, 298, 308, 313, 313, 348, 348, 358, 358, 382, 382, 402, 403, 403, 426, 429, 444, 444, 460, 474, 474, 484, 512, 513, 544, 544, 548, 733, 733, 767, 771], "ζ = 1": [-71, -71, -39, 43, 101, 107, 107, 110, 114, 114, 129, 135, 135, 152, 152, 154, 158, 162, 162, 180, 180, 198, 198, 202, 228, 234, 267, 268, 275, 315, 318, 321, 326, 326, 335, 335, 341, 343, 343, 345, 394, 405, 405, 430, 430, 443, 444, 449, 457, 457, 498, 515, 515, 534, 537, 575, 685, 685, 764, 789]}}, "density_of_states": {"bin_width_cm-1": 40, "percent_of_modes": [0, 2, 15, 5, 8, 9, 8, 6, 9, 7, 6, 8, 4, 5, 1, 0, 0, 1, 3, 3], "percent_imaginary": 1.0}, "mean_frequency_cm-1": null, "zero_point_energy_meV_per_atom": null, "vibrational_entropy_J_per_K_mol_atoms": null, "isochoric_heat_capacity_J_per_K_mol_atoms": null}, "structure": {"cell": {"a": 7.912, "c": 8.123}, "sites": [["Ba", "2a", 0, 0, 0], ["Ba", "4b", 0, 0.5, 0.0006], ["Sr", "2a", 0, 0, 0.5089], ["Ti", "8c", 0.2492, 0.2492, 0.2591], ["O", "8c", 0.2466, 0.2466, 0.4848], ["O", "8d", 0.2476, 0, 0.7399], ["O", "8d", 0.2492, 0, 0.2408]], "relaxed_in": "r²SCAN", "starting_structure": "an ordered model of a disordered alloy, made by putting other elements into a structure from the Materials Project or the Crystallography Open Database and relaxing it with the learned potential PET-OMat"}, "ground_state": {"method": "r²SCAN", "program": "our DFT code", "energy_above_hull_meV_per_atom": 6, "magnetic_order": "none"}, "notes_on_the_results": {"notes": ["There are imaginary modes at 3 of the 4 wavevectors that were calculated. The lowest calculated mode is 106i cm⁻¹ at Γ. It has 55% of its kinetic energy on O and 44% on Ti, and moves the atoms mostly perpendicular to c. O moves furthest. So the crystal would distort at 0 K, unless zero-point motion prevents it. Heat can make such a structure stable, which harmonic phonons can't show.", "The optical frequencies at Γ are without the shift of the longitudinal modes, which takes none above the highest.", "The sums over the modes don't count as values, since they need every mode to be real. With every imaginary mode, which is 1.0% of all, taken as a real one of the same size, the sums over the zone give a mean frequency of 315 cm⁻¹, a zero-point energy of 58.6 meV per atom, and at 298 K an entropy of 22.0 and a heat capacity of 20.1 J/(K·mol of atoms). The lowest gap in the spectrum runs from 575 to 685 cm⁻¹."]}, "run_times": {"this_property": ["Our DFT code, r²SCAN single point (20 atoms, 128 k-points): 31 s on 4 vCPUs (AMD EPYC).", "Our DFT code, r²SCAN single point, 85 runs: from 13 s (20 atoms, 128 k-points) to 1.7 min (40 atoms, 4×4×4 k-mesh) on 16 vCPUs, summing to 51 min.", "Our DFT code, r²SCAN DFPT permittivity and Born charges with their ground state (20 atoms, 4×4×4 k-mesh, further k-points of its own for the field's response): 17 s on 16 vCPUs (AMD EPYC).", "phonopy, phonon spectrum and thermal properties from given force constants (20 atoms): 5 s on 4 vCPUs (AMD EPYC).", "phonopy, phonon density of states from given force constants (20 atoms): 5 s on 4 vCPUs (AMD EPYC).", "phonopy, phonon dispersion from given force constants (20 atoms): 2 s on 4 vCPUs (AMD EPYC).", "Together these used 14 vCPU-hours."]}}